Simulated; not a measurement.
{"formula": "FeCo", "space_group": "C2/m", "property": "magnetic ground state among collinear orders", "method": {"name": "r²SCAN", "program": "dft", "known_error": "On metals of V to Ni other than oxides and halides in our tests, it told rightly whether a magnet has a net moment or is an antiferromagnet in 82 of 96, made strong magnets' net moments 14% too large on average, and gave moments to 13 of 22 that have no magnetic order. Its competing phases and elements may have used any of our builds. Put on one zero, their energies agreed within 0.13 meV per atom in nine of ten, but about one magnetic run in fifty ended in another state."}, "notes": ["The moments are spins alone, and a site's is that within a sphere whose radius is about 0.4 of its atom's shortest bond.", "A label such as Fe1 counts that element's sites, in the structure's order.", "Moments that are too large can reverse the polarisation's sign, as they do in iron.", "r²SCAN puts the magnetic metals Cr, Fe and Co too low in energy beside many of their compounds, so one that has been made can seem unstable, most of all where that element is among its competing phases.", "In our tests r²SCAN made most magnetic metals' net moments too large, a few by over half. A weak moment can be several times too large, and even a large one may not be real."], "caution": "Some of these results are doubtful; see the notes after them.", "structure": {"cell": {"a": 8.501, "b": 4.003, "c": 4.899, "beta": 125.07}, "sites": [["Fe", "2a", 0, 0, 0], ["Fe", "4i", 0.3373, 0, 0.1717], ["Co", "2c", 0, 0, 0.5], ["Co", "4i", 0.333, 0, 0.6674]], "relaxed_in": "r²SCAN", "starting_structure": "a calculated one from the Alexandria database"}, "values": {"magnetic_order": "ferromagnetic", "kind_of_order_is_decided_in_this_method": true, "net_moment_μB_per_formula_unit": 4.68, "magnetisation_T": 2.4, "site_moments_μB": {"Fe1": 2.95, "Fe2": 2.92, "Co1": 2.0, "Co2": 2.0}, "spin_polarisation_at_fermi_level_percent": -46, "list_of_orders": [{"order": "parallel spins", "energy_meV_per_magnetic_atom": 0}, {"order": "spins opposed in none of the Co2–Fe2 pairs at 2.44 Å, all of the Co1–Fe2 pairs at 2.44 Å, all of the Co1–Co2 pairs at 2.45 Å and all of the Co1–Fe1 pairs at 2.45 Å", "energy_meV_per_magnetic_atom": 248}, {"order": "spins opposed in half of the Co2–Fe2 pairs at 2.44 Å, none of the Co1–Fe2 pairs at 2.44 Å, half of the Co1–Co2 pairs at 2.45 Å and half of the Co1–Fe1 pairs at 2.45 Å", "energy_meV_per_magnetic_atom": 256}, {"order": "spins opposed in all of the Co2–Fe2 pairs at 2.44 Å, half of the Co1–Fe2 pairs at 2.44 Å, none of the Co1–Co2 pairs at 2.45 Å and none of the Co1–Fe1 pairs at 2.45 Å", "energy_meV_per_magnetic_atom": 315}]}, "measured": ["Measured on FeCo (phase not stated): saturation magnetisation 2.45 T (Permendur, nominal 50% Co).", "Measured on FeCo (phase not stated): saturation magnetisation 2.4 T (Permendur, nominal 50% Co 50% Fe).", "Measured on FeCo (Pm-3m): saturation moment per atom 2.42 μB (ordered alloy).", "Measured on FeCo (ordered CsCl type, Pm-3m): saturation moment per atom 2.5 μB (298 K, atomically ordered, approximate value).", "Measured on CoFe (CsCl type (B2), Pm-3m): saturation moment per atom 2.35 μB (atomically ordered)."], "ground_state": {"method": "r²SCAN", "program": "dft", "energy_above_hull_meV_per_atom": 71}, "notes_on_the_results": {"notes": ["By their coarse meshes of k-points, the list's energies can be several meV off.", "The polarisation is averaged over about 0.1 eV, and is negative since it favours the minority spin.", "The crystal lies 71 meV per atom above another structure of this formula, a measured one (COD 9004229) in space group Pm-3m.", "This is the lowest state found from 27 collinear starts. The list's distances and energies, per Fe or Co atom, are from rougher runs with fewer k-points, on the structure relaxed from parallel spins. With the two compared states relaxed and with the full k-points, the best other state (spins opposed in half of the Co2–Fe2 pairs at 2.44 Å, none of Co1–Fe2 at 2.44 Å, half of Co1–Co2 at 2.45 Å and half of Co1–Fe1 at 2.45 Å) lies 235 meV per Fe or Co atom higher. The list leaves out further states, from +260 up."]}}